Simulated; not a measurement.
{"material": "amorphous SiO₂/largely crystalline HfO₂ with an oxide layer of 75% Ge and 25% Be", "family": "dipole layers between amorphous silica and largely crystalline hafnia", "design": {"dopant": "Ge", "codopant": "Be", "share": 25}, "added_cations_1e14_per_cm2": {"Be": 1.81, "Ge": 5.44}, "method": "Learned potentials made this structure. NEP89 quenched the two films, and PET-MAD relaxed them, and then, with every mass set to 25 u, melted the middle of the stack at 5000 K, held it at 3200 K for 4.5 ps, cooled it to 1400 K in 9 ps and then to 100 K, and relaxed it. r²SCAN at 500 eV (PAW, Γ point, dipole correction) then relaxed it for up to 12 steps, towards 0.12 eV/Å. Atoms tagged 0 stayed where the potentials put them, and those tagged 2 moved as one body. The undoped stacks' and crystalline oxides' values were calculated beforehand in the DFT code, with the same PAW files. A threshold shift is the vacuum step of a blank, which is the same stack with a layer of HfO₂, less this stack's.", "check_against_measurements": "This method missed its check: for six elements, differences between mean shifts were 0.32 V off, where 0.25 was allowed and predicting no change gives 0.44. That supports a large change's direction, and not its size. The other quantities are unchecked. No measured shift was compared for Be. No measured shift was compared for Ge.", "limits": "There is no silicon channel, gate metal or fixed charge, and the layer was put at the interface by hand. The potentials have no explicit long-range electrostatics. PET-MAD's energies favour large dipoles more than r²SCAN's do, so it probably exaggerates differences between layers. The slab's free faces can set its gap. The melt's height is fixed by an assumed volume for each oxide, which the added thickness mostly repeats.", "note": "This is one small glass. Its step scatters from glass to glass by 0.6 to 1.2 V, depending on the layer, so only the mean of many is a prediction. A state's shares are as the DFT code divides it among the atoms, and another division would give other shares.", "zero_of_the_shifts": "The blank only adds HfO₂ to HfO₂, which should shift nothing, yet its vacuum step lies 0.26 ± 0.05 V from that of the stack with no layer, for an unknown cause. So the zero of these shifts is unsure by about that much, and those from the blank were mostly more negative than the measured ones. This layer's mean shift is negative from the blank and positive from the stack with no layer, so the calculation doesn't show which way it moves a threshold.", "threshold_shift_of_all_cells_V": {"mean": -0.013, "standard_error": 0.083, "cells": 125, "mean_from_the_stack_with_no_layer": 0.26}, "r2SCAN": {"vacuum_step_hafnia_less_silica_eV": -1.042, "slab_gap_eV": 4.049, "highest_filled_state_shares": {"Si": 0.02, "O": 0.96, "Hf": 0.0, "Ge": 0.01, "Be": 0.0}, "lowest_empty_state_shares": {"Si": 0.19, "O": 0.58, "Hf": 0.03, "Ge": 0.19, "Be": 0.0}, "threshold_shift_V": -0.486, "largest_force_left_eV_per_angstrom": 0.107, "dopants": {"Be": {"effective_coordination_number": 3.77, "oxygen_bond_angstrom": 1.646, "share_of_its_oxygens_on_Si": 0.38, "share_of_its_oxygens_on_Hf": 0.5}, "Ge": {"effective_coordination_number": 4.28, "oxygen_bond_angstrom": 1.786, "share_of_its_oxygens_on_Si": 0.33, "share_of_its_oxygens_on_Hf": 0.43}}, "Si_O_Si_bridges": 41, "oxygens_on_one_Si": 14, "O_O_bonds": 0}, "structure_from_the_learned_potentials": {"cell_angstrom": [10.5, 10.5, 29.0], "elements": "Si O O O O O O O O O Si O Si O O Si Si Si O O O O Si O O O O O Si O O Si O O O Si Si O O O O O O O O Si O Si O O Si Si Si O Si Si Si Si O O Si O O Si O O O Si O O Si O O O Hf Hf Hf O O Hf Hf O O O O Hf O O O Hf O O Hf O O O Hf O O Hf Hf Hf O Hf O O O O Hf O Hf O O O Hf Hf O O O O Hf O Hf O Hf O O O O Hf O O O O O O O Hf O O O O Hf Hf O Ge O Ge Ge O O O O O Ge O O Be O Ge O Be O Ge O O", "tags": "1011111110001011000010010010010011111100010010001011111110001100110001112112111111112222111212121212212112212222211121222121221212221121112112221111111111111111111111", "positions_angstrom": [[6.75, 4.804, 11.912], [1.604, 3.578, 8.787], [8.766, 1.621, 9.975], [1.618, 1.214, 12.66], [8.086, 5.762, 12.235], [8.022, 9.693, 10.01], [7.06, 10.116, 12.561], [3.102, 5.378, 10.564], [5.391, 9.787, 10.656], [5.848, 6.997, 9.15], [1.526, 3.075, 7.254], [8.261, 9.441, 5.522], [8.74, 2.402, 11.397], [1.726, 1.472, 7.188], [9.36, 8.089, 12.079], [0.495, 8.036, 12.007], [8.939, 3.014, 6.169], [4.393, 4.19, 7.196], [9.164, 0.213, 7.646], [5.529, 4.785, 6.137], [2.886, 9.991, 10.275], [5.599, 0.946, 6.351], [9.341, 0.075, 6.028], [9.387, 6.55, 15.603], [7.541, 5.536, 7.707], [2.897, 3.779, 6.59], [0.763, 6.544, 12.565], [0.413, 10.182, 5.766], [8.28, 0.438, 8.966], [7.659, 2.709, 15.866], [4.138, 5.215, 8.428], [7.196, 8.347, 6.155], [10.434, 2.184, 16.095], [6.854, 7.866, 11.489], [0.795, 8.467, 10.45], [7.406, 0.743, 13.635], [1.421, 9.737, 9.66], [5.604, 5.299, 10.867], [1.435, 9.415, 8.006], [3.192, 10.084, 6.118], [8.231, 4.339, 5.465], [8.499, 1.626, 12.803], [5.116, 2.912, 7.891], [6.744, 0.899, 8.681], [8.501, 6.748, 9.825], [7.1, 5.345, 6.147], [7.702, 2.66, 7.192], [7.386, 6.855, 8.651], [0.758, 0.684, 10.124], [7.171, 6.848, 5.467], [2.504, 4.056, 10.019], [4.572, 6.157, 9.803], [1.116, 1.816, 11.262], [7.527, 3.489, 11.331], [4.214, 9.244, 9.734], [8.27, 7.126, 11.39], [6.854, 9.436, 11.148], [1.708, 10.411, 6.75], [7.702, 8.119, 7.684], [9.097, 1.572, 5.377], [2.643, 4.712, 15.78], [1.175, 5.485, 15.653], [4.488, 10.1, 8.347], [6.295, 1.896, 7.489], [3.789, 7.664, 9.895], [2.162, 0.441, 15.163], [5.653, 8.899, 6.172], [4.717, 10.113, 6.738], [10.487, 3.394, 6.68], [2.424, 2.795, 10.965], [9.205, 3.204, 15.756], [10.344, 2.823, 11.463], [4.734, 5.953, 23.623], [1.265, 6.051, 20.118], [5.13, 5.653, 18.083], [6.173, 9.456, 22.096], [0.076, 2.496, 18.199], [6.445, 5.874, 19.932], [4.35, 1.017, 18.804], [7.962, 0.636, 19.487], [2.39, 7.763, 19.511], [3.761, 9.285, 19.887], [6.464, 2.305, 19.883], [8.837, 9.306, 19.826], [2.293, 5.955, 23.572], [0.923, 2.455, 22.091], [9.985, 9.455, 23.623], [5.058, 0.706, 21.805], [5.858, 7.625, 18.077], [2.392, 4.499, 19.5], [6.768, 0.414, 17.766], [10.307, 7.705, 21.808], [5.097, 9.569, 18.299], [5.06, 7.704, 21.809], [2.913, 9.421, 17.763], [10.309, 4.206, 21.807], [10.173, 9.188, 18.224], [2.293, 2.456, 23.564], [3.387, 5.359, 17.077], [8.839, 4.204, 23.2], [6.176, 2.455, 22.101], [7.9, 4.25, 19.55], [9.985, 5.954, 23.622], [7.59, 7.656, 19.413], [4.237, 3.76, 18.975], [5.059, 4.204, 21.808], [2.334, 0.703, 21.609], [0.956, 7.486, 18.053], [0.924, 5.956, 22.097], [2.293, 9.459, 23.569], [3.587, 4.203, 23.197], [7.544, 2.458, 23.579], [7.587, 4.2, 21.616], [7.907, 0.154, 15.093], [10.122, 6.056, 17.409], [10.349, 5.724, 14.191], [7.586, 0.71, 21.616], [0.956, 4.382, 18.168], [7.586, 7.705, 21.615], [4.734, 9.454, 23.62], [3.587, 0.703, 23.194], [8.965, 5.86, 19.224], [6.173, 5.954, 22.098], [6.58, 4.066, 18.036], [3.588, 7.703, 23.198], [7.543, 9.458, 23.569], [6.41, 9.49, 19.89], [2.337, 4.206, 21.61], [9.036, 2.594, 19.613], [8.838, 7.704, 23.199], [9.987, 2.454, 23.62], [10.307, 0.704, 21.805], [1.09, 9.519, 19.844], [3.691, 6.242, 19.418], [4.734, 2.452, 23.623], [1.454, 2.431, 19.908], [1.674, 1.272, 17.665], [2.481, 0.538, 19.403], [7.544, 5.956, 23.571], [5.226, 9.866, 16.06], [9.506, 3.964, 14.369], [2.336, 7.704, 21.614], [0.924, 9.455, 22.095], [8.839, 0.704, 23.199], [5.884, 5.131, 16.05], [5.316, 2.474, 18.501], [8.804, 7.806, 17.788], [5.186, 5.657, 14.522], [2.288, 10.352, 13.46], [3.955, 9.805, 13.35], [3.507, 5.208, 14.465], [6.03, 1.414, 14.225], [9.553, 0.637, 18.231], [0.318, 9.416, 16.34], [6.501, 0.961, 15.949], [5.416, 7.416, 14.352], [2.42, 3.143, 15.787], [6.478, 3.649, 16.425], [9.253, 4.093, 17.173], [2.009, 9.488, 16.244], [1.162, 9.093, 13.039], [1.614, 1.862, 16.014], [2.926, 8.288, 15.343], [4.501, 8.852, 14.758], [5.428, 2.348, 16.708], [6.041, 4.679, 13.358]]}, "structure_after_r2SCAN": {"cell_angstrom": [10.5, 10.5, 29.0], "elements": "Si O O O O O O O O O Si O Si O O Si Si Si O O O O Si O O O O O Si O O Si O O O Si Si O O O O O O O O Si O Si O O Si Si Si O Si Si Si Si O O Si O O Si O O O Si O O Si O O O Hf Hf Hf O O Hf Hf O O O O Hf O O O Hf O O Hf O O O Hf O O Hf Hf Hf O Hf O O O O Hf O Hf O O O Hf Hf O O O O Hf O Hf O Hf O O O O Hf O O O O O O O Hf O O O O Hf Hf O Ge O Ge Ge O O O O O Ge O O Be O Ge O Be O Ge O O", "tags": "1011111110001011000010010010010011111100010010001011111110001100110001112112111111112222111212121212212112212222211121222121221212221121112112221111111111111111111111", "positions_angstrom": [[6.769, 4.711, 11.838], [1.604, 3.578, 8.787], [8.82, 1.599, 9.943], [1.65, 1.118, 12.63], [8.087, 5.681, 12.204], [8.029, 9.66, 9.966], [7.13, 9.978, 12.509], [3.131, 5.331, 10.578], [5.406, 9.731, 10.633], [5.848, 6.997, 9.15], [1.526, 3.075, 7.254], [8.261, 9.441, 5.522], [8.775, 2.348, 11.376], [1.726, 1.472, 7.188], [9.372, 8.004, 12.054], [0.501, 7.927, 11.94], [8.939, 3.014, 6.169], [4.393, 4.19, 7.196], [9.164, 0.213, 7.646], [5.529, 4.785, 6.137], [2.885, 9.945, 10.278], [5.599, 0.946, 6.351], [9.341, 0.075, 6.028], [9.392, 6.365, 15.445], [7.541, 5.536, 7.707], [2.897, 3.779, 6.59], [0.765, 6.409, 12.423], [0.413, 10.182, 5.766], [8.28, 0.438, 8.966], [7.641, 2.538, 15.728], [4.138, 5.215, 8.428], [7.196, 8.347, 6.155], [10.42, 1.994, 15.945], [6.861, 7.783, 11.437], [0.787, 8.409, 10.397], [7.426, 0.618, 13.565], [1.421, 9.696, 9.652], [5.637, 5.248, 10.809], [1.435, 9.415, 8.006], [3.192, 10.084, 6.118], [8.231, 4.339, 5.465], [8.493, 1.544, 12.748], [5.116, 2.912, 7.891], [6.744, 0.899, 8.681], [8.516, 6.706, 9.803], [7.1, 5.345, 6.147], [7.702, 2.66, 7.192], [7.386, 6.855, 8.651], [0.767, 0.64, 10.113], [7.171, 6.848, 5.467], [2.504, 4.022, 10.03], [4.577, 6.132, 9.795], [1.14, 1.756, 11.255], [7.577, 3.433, 11.244], [4.214, 9.21, 9.72], [8.277, 7.052, 11.374], [6.871, 9.352, 11.092], [1.708, 10.411, 6.75], [7.702, 8.119, 7.684], [9.097, 1.572, 5.377], [2.629, 4.464, 15.63], [1.165, 5.234, 15.476], [4.488, 10.1, 8.347], [6.295, 1.896, 7.489], [3.783, 7.632, 9.884], [2.2, 0.215, 15.066], [5.653, 8.899, 6.172], [4.717, 10.113, 6.738], [10.487, 3.394, 6.68], [2.43, 2.748, 10.953], [9.189, 3.014, 15.608], [10.376, 2.765, 11.477], [4.713, 5.749, 23.447], [1.233, 5.852, 19.928], [5.114, 5.45, 17.926], [6.152, 9.252, 21.92], [0.053, 2.284, 18.051], [6.428, 5.669, 19.763], [4.321, 0.817, 18.648], [7.94, 0.433, 19.325], [2.371, 7.561, 19.338], [3.737, 9.093, 19.736], [6.442, 2.102, 19.717], [8.814, 9.096, 19.647], [2.272, 5.751, 23.395], [0.902, 2.252, 21.915], [9.964, 9.251, 23.446], [5.037, 0.502, 21.629], [5.832, 7.424, 17.923], [2.368, 4.305, 19.326], [6.733, 0.216, 17.621], [10.286, 7.502, 21.632], [5.073, 9.359, 18.14], [5.038, 7.5, 21.633], [2.905, 9.185, 17.604], [10.288, 4.002, 21.631], [10.145, 8.991, 18.04], [2.272, 2.252, 23.388], [3.362, 5.118, 16.93], [8.818, 4.0, 23.024], [6.155, 2.251, 21.925], [7.886, 4.053, 19.377], [9.964, 5.751, 23.446], [7.57, 7.455, 19.234], [4.225, 3.566, 18.853], [5.037, 4.0, 21.632], [2.313, 0.499, 21.433], [0.938, 7.286, 17.872], [0.903, 5.752, 21.92], [2.272, 9.255, 23.393], [3.565, 3.999, 23.021], [7.522, 2.254, 23.402], [7.565, 3.997, 21.44], [7.92, 0.013, 15.01], [10.105, 5.849, 17.254], [10.335, 5.54, 14.039], [7.565, 0.506, 21.44], [0.933, 4.162, 18.002], [7.564, 7.501, 21.439], [4.712, 9.25, 23.444], [3.566, 0.499, 23.018], [8.946, 5.668, 19.071], [6.152, 5.75, 21.922], [6.559, 3.866, 17.88], [3.566, 7.5, 23.022], [7.522, 9.254, 23.393], [6.389, 9.292, 19.724], [2.315, 4.003, 21.434], [9.013, 2.391, 19.46], [8.817, 7.5, 23.022], [9.966, 2.25, 23.444], [10.286, 0.5, 21.628], [1.059, 9.308, 19.667], [3.663, 6.047, 19.24], [4.713, 2.248, 23.447], [1.429, 2.224, 19.738], [1.639, 1.038, 17.51], [2.46, 0.324, 19.245], [7.522, 5.752, 23.395], [5.219, 9.654, 15.908], [9.486, 3.788, 14.228], [2.315, 7.501, 21.438], [0.902, 9.251, 21.919], [8.818, 0.501, 23.023], [5.869, 4.955, 15.916], [5.282, 2.274, 18.352], [8.782, 7.598, 17.614], [5.161, 5.46, 14.392], [2.327, 10.212, 13.344], [3.973, 9.614, 13.213], [3.499, 4.969, 14.319], [6.015, 1.24, 14.114], [9.519, 0.433, 18.062], [0.304, 9.176, 16.146], [6.472, 0.773, 15.83], [5.404, 7.205, 14.175], [2.426, 2.896, 15.649], [6.459, 3.463, 16.282], [9.224, 3.902, 17.029], [1.999, 9.224, 16.082], [1.175, 8.964, 12.981], [1.618, 1.623, 15.903], [2.95, 8.032, 15.2], [4.506, 8.642, 14.606], [5.406, 2.162, 16.566], [6.051, 4.487, 13.259]]}, "run_times": ["melt and quench of 2 cells with the learned potential PET-MAD, 64 runs (166 atoms): 2,776 to 7,722 s each on 4 vCPUs (AMD EPYC, Intel Xeon).", "r²SCAN relaxation, 128 runs (166 atoms): 108 to 814 s each on 16 vCPUs (AMD EPYC, Intel Xeon).", "HSE06 single point, 4 runs (166 atoms): 473 to 689 s each on 16 vCPUs (AMD EPYC)."]}